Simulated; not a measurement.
{"formula": "La2Ti2O7", "space_group": "C2/m", "property": "electronic permittivity and Born charges", "method": {"name": "HSE06 perturbation theory, with the ions held, on the structure from r²SCAN", "program": "dft", "known_error": "In our tests of HSE06 on 19 crystals without moments, the electronic permittivity was typically 2% from the measured one, and at worst 35% too low."}, "notes": ["The indices and the reflectance, at normal incidence, hold well below the gap and above the vibrations, and the polarisability is by Clausius and Mossotti's relation. A single permittivity is a mean over directions, and the single index and the reflectance follow from the mean electronic permittivity. The principal indices are listed lowest first, and the birefringence is their spread.", "Tensors have x along a and y in the plane of a and b, and a Born tensor is that of the atom at its site's listed position, with a row for each direction of the field. An element's sites are numbered in the structure's order.", "The structure's stability wasn't tested in HSE06.", "The remaining notes are on the crystal's structure and ground state.", "In a wide-gap oxide of Ti, V, Nb, Ta, Mo or W, the gap in r²SCAN is typically 0 to 15% below the measured edge of absorption, by our tests."], "caution": "The crystal's structure or ground state is in some doubt; see the notes after the results.", "structure": {"cell": {"a": 7.484, "b": 9.592, "c": 5.157, "beta": 101.18}, "sites": [["La", "4g", 0, 0.3005, 0], ["Ti", "4i", 0.2292, 0, 0.418], ["O", "2c", 0, 0, 0.5], ["O", "4i", 0.3955, 0, 0.725], ["O", "8j", 0.2437, 0.1552, 0.2221]], "relaxed_in": "r²SCAN", "starting_structure": "a calculated one from the Alexandria database"}, "values": {"electronic_permittivity": 3.62, "refractive_index": 1.9, "principal_refractive_indices": [1.884, 1.895, 1.927], "birefringence": 0.043, "reflectance_below_the_gap": 0.097, "electronic_polarisability_Å3_per_formula_unit": 20.2, "electronic_permittivity_tensor": [[3.68, 0, 0.06], [0, 3.59, 0], [0.06, 0, 3.58]], "born_charges_e": [{"site": "La", "mean": 4.28, "tensor": [[4.48, 0, 0.22], [0, 4.35, 0], [0.21, 0, 4.0]]}, {"site": "Ti", "mean": 4.32, "tensor": [[4.6, 0, -0.02], [0, 4.02, 0], [-0.06, 0, 4.33]]}, {"site": "O1", "mean": -2.43, "tensor": [[-5.17, 0, 1.04], [0, -0.95, 0], [1.13, 0, -1.17]]}, {"site": "O2", "mean": -2.5, "tensor": [[-1.98, 0, -1.3], [0, -2.04, 0], [-1.21, 0, -3.48]]}, {"site": "O3", "mean": -2.44, "tensor": [[-2.26, -0.05, 0.3], [0.11, -2.93, 1.46], [0.25, 1.47, -2.14]]}]}, "ground_state": {"method": "r²SCAN", "program": "dft", "energy_above_hull_meV_per_atom": 88, "magnetic_order": "none"}, "notes_on_the_results": {"notes": ["The remaining notes are on the crystal's structure and ground state.", "The crystal lies 88 meV per atom above another structure of this formula, a measured one (COD 1001022) in space group P2_1."]}, "run_times": {"this_property": ["HSE06 single point (11 atoms, 16 k-points): 9 s on 16 vCPUs (AMD EPYC).", "HSE06 DFPT permittivity and Born charges with their ground state (11 atoms, 16 k-points, further k-points of its own for the field's response): 32 s on 16 vCPUs (AMD EPYC).", "Together these used 11 vCPU-minutes."]}}